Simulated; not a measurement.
{"step": "HCHO* → CH2* + O*", "face": "IrSi(011)", "about": "Part of a network of reactions for the thermal atomic layer deposition of IrSi on itself. The slab was cut from the crystal at rev-vdW-DF2's lattice (a = 5.556, b = 3.295, c = 6.265 Å), and is 7.4 Å thick, with its lowest 50% of atoms held and Si outermost. In rev-vdW-DF2 it had the lowest surface energy, by only 1 to 3%, of 38 endings of 9 low-index faces that aren't polar, each in its smallest cell, at chemical potentials midway between those of the film's equilibria with its two neighbouring solids. In rev-vdW-DF2's tests of this slab with Cl, CO and an adatom, a finer k-mesh than the energies' moved an energy of adsorption by up to 0.03 eV (1.6%), and more held layers by 0.07 eV (4.1%), where the percentages are of those energies' mean size.", "method": "Plane-wave PAW DFT in our DFT code. rev-vdW-DF2 made the structures and vibrations, from starts that learned potentials proposed, and r²SCAN+rVV10, optB88-vdW and RPBE are single points on those structures. optB88-vdW is close kin to rev-vdW-DF2, so their agreement shows little, and RPBE has no dispersion, so it binds large fragments too weakly. A star marks what is adsorbed. Each fragment is alone in its cell on a clean face, where a film that grows is crowded and rough. Energies are electronic, with no zero-point energy unless they say so. The slab is Ir48Si48, with its lowest 48 atoms held, in a cell of 1.57 nm² by 22.5 Å, with a dipole correction. Its k-mesh is 2×2 shifted for structures and 2×2 shifted for energies, which are extrapolated from a Gaussian smearing of 0.2 eV. Each energy had a search for lower electronic states. rev-vdW-DF2's also tested for a magnet, and the other methods have spin only where it found one. Wavenumbers are with the slab held still, so by the reduced mass the stretch of a bond to one of its atoms is too low, by up to about half where that atom is much the lighter. Reactants and products are each at their lowest found, and apart, from runs that aren't among those timed here. Free molecules and solids were relaxed in rev-vdW-DF2 too, in cells and meshes of their own, and each method has one cutoff for them and the slab. Atoms count as bonded within 1.22 times the sum of their covalent radii plus 0.1 Å, and hollows of different stacking aren't told apart.", "search": "The learned potential PET-MAD began 18 scans and 40 guesses with the bonds half made, and refined the lowest, which it also tried at 24 other places. Another learned potential climbed from 32 copies of the lowest tops. DFT tried 3 of the lowest paths, and a lower one may exist. Moves between sites and conformers are taken to be faster than the step. One calculator jumped between all these structures, which is the likely cause of any warning on its trajectory's energy.", "known_errors": ["Against 15 barriers of small molecules on Ru, Rh, Ir and NiAl, derived from measurements (three are those of functionals that match molecular beams, one of them RPBE), the mean absolute error was 0.41 eV (46% of the mean size) in rev-vdW-DF2, 0.50 (55%) in r²SCAN+rVV10, 0.35 (39%) in optB88-vdW and 0.16 (18%) in RPBE. On average rev-vdW-DF2 put the 7 from the gas 0.56 eV (77%) too low, the 5 splittings on the surface 0.29 eV (31%) too low and the 3 recombinations 0.28 eV (22%) too high. In rev-vdW-DF2, 29 differences between them of over 0.2 eV (0.87 on average) were 58% off, and 86% had the right sign. So rev-vdW-DF2 missed our pass mark (0.2 eV and 25%, with differences under 50% off and 85% right in sign). RPBE met it. Trends between faces are barely tested. No measured case had a halogen, a precursor or a large ligand, or was on Mo or a silicide.", "A random 162 steps were searched again on PET-MAD alone, about three times as hard and from another seed. In rev-vdW-DF2 its top was over 0.1 eV lower (about 14% of a typical barrier) in 24, and that much higher in 11. Only 10 of the lower ones were converged saddles that lead to the products, and those were at most 0.5 eV lower.", "As a test of the program alone, VASP made r²SCAN+rVV10 single points on the same structures for 1099 steps of smaller fragments without spin. Its barriers differed from our DFT code's by a mean 0.004 eV (0.6% of their mean size), and by at most 0.03."], "outcome": "The top is a saddle that was converged on DFT's forces, with a negative curvature along its mode. DFT relaxations from its two sides gave the structures before and after it. Those could stop at 0.05 eV/Å, so either may be a shelf and no true minimum.", "top_above_the_reactants_eV": {"rev-vdW-DF2": 1.2, "r²SCAN+rVV10": 1.35, "optB88-vdW": 1.14, "RPBE": 1.2, "range": "0.21 eV, 17% of their mean size (0.21 eV without RPBE)"}, "top_above_the_free_molecule_eV": {"rev-vdW-DF2": -0.65, "r²SCAN+rVV10": -0.82, "optB88-vdW": -0.65, "RPBE": 0.02, "range": "0.84 eV, 157% of their mean size (0.17 eV without RPBE)", "signs": "too near zero to tell"}, "reaction_energy_eV": {"rev-vdW-DF2": 0.39, "r²SCAN+rVV10": 0.31, "optB88-vdW": 0.41, "RPBE": 0.44, "range": "0.13 eV, 34% of their mean size (0.10 eV without RPBE)", "signs": "agree"}, "rates": {"about": "By transition-state theory, at kT/h over the highest in free energy of the top and the two sides, with no tunnelling, diffusion or count of equivalent paths. Where two fragments meet, a constant is per site, and is to be multiplied by both coverages. The adsorbate's atoms vibrate harmonically on a rigid slab, with imaginary modes and those under 50 cm⁻¹ raised to that, which understates the entropy of what is loosely bound.", "°C": [200, 300, 400], "forward": {"rev-vdW-DF2_zero_point_change_to_the_top_eV": -0.08, "rev-vdW-DF2_prefactor_over_the_top_at_300_°C_per_s": "1.2e+13", "log10_rate_constant_per_s": {"rev-vdW-DF2": [1.1, 3.2, 4.8], "r²SCAN+rVV10": [-0.5, 1.9, 3.6], "optB88-vdW": [1.7, 3.8, 5.2], "RPBE": [1.1, 3.2, 4.8], "range": [2.2, 1.9, 1.6], "range_without_RPBE": [2.2, 1.9, 1.6]}}, "backward": {"rev-vdW-DF2_zero_point_change_to_the_top_eV": -0.03, "rev-vdW-DF2_prefactor_over_the_top_at_300_°C_per_s": "1.2e+13", "log10_rate_constant_per_s": {"rev-vdW-DF2": [4.8, 6.3, 7.3], "r²SCAN+rVV10": [2.3, 4.2, 5.6], "optB88-vdW": [5.5, 6.9, 7.8], "RPBE": [5.2, 6.6, 7.6], "range": [3.2, 2.7, 2.2], "range_without_RPBE": [3.2, 2.7, 2.2]}}, "from_the_gas": {"about": "Of an ideal gas that is trapped at every collision, and then either leaves or takes this step, on 15 sites a nm².", "collisions_per_site_and_s_at_10_Pa": [15000.0, 13000.0, 12000.0], "log10_chance_per_collision": {"rev-vdW-DF2": [0.0, 0.0, -0.1], "r²SCAN+rVV10": [0.0, 0.0, 0.0], "optB88-vdW": [0.0, 0.0, -0.1], "RPBE": [-4.8, -4.6, -4.4], "range": [4.8, 4.6, 4.4], "range_without_RPBE": [0.0, 0.0, 0.1]}}}, "in_rev-vdW-DF2": {"apart": {"HCHO*": "C to 1 Ir and 1 Si; O to 1 Si", "CH2*": "C to 1 Ir and 1 Si", "O*": "O to 1 Ir and 1 Si"}, "along_the_path": {"before": {"eV_against_the_top_on_the_structures_mesh": -1.2, "parting_C1–O4_Å": 1.44, "bonded": "C to 1 Ir and 1 Si; O to 1 Si"}, "top": {"eV_against_the_top_on_the_structures_mesh": 0.0, "parting_C1–O4_Å": 2.23, "bonded": "C to 2 Ir; O to 1 Si"}, "after": {"eV_against_the_top_on_the_structures_mesh": -0.49, "parting_C1–O4_Å": 3.15, "bonded": "C to 2 Ir; O to 1 Si"}}, "at_the_top": {"bonds_to_the_slab_Å": {"C1–Ir(s)": [2.01, 2.48], "O4–Si(s)": [1.59]}, "own_bonds_Å": {"C1–H2": 1.1, "C1–H3": 1.09}, "bader_charge_e": -1.28, "bader_charges_e": {"C1": -0.17, "H2": 0.1, "H3": 0.08, "O4": -1.27}, "work_function_eV": {"clean": 4.95, "with_it": 5.28}, "d_band_centre_of_the_bonded_atoms_when_clean_eV": -2.11, "largest_move_of_a_slab_atom_Å": 0.35, "wavenumbers_cm-1": "373i 146 166 212 568 726 772 783 902 1359 2982 3082", "structure_Å": "C1 0.00 0.00 1.06; H2 -0.92 -0.52 1.35; H3 0.42 0.61 1.87; O4 0.69 -1.97 1.88; Ir(s) 0.94 -0.01 -0.71; Ir(s) -1.58 1.07 -0.51; Si(s) 0.79 -2.33 0.33"}}, "notes": ["No barrier was sought between the gas and its adsorbed state."], "run_times": ["a search for a fragment's poses with the learned potential PET-MAD (100 atoms): 304 s on 16 vCPUs (Intel Xeon).", "a search for a step's saddles with the learned potential PET-MAD (100 atoms): 987 s on 16 vCPUs (AMD EPYC).", "rev-vdW-DF2 search for a saddle and its ends in our DFT code, with the learned potential PET-MAD choosing the steps (100 atoms): 931 s on 16 vCPUs (AMD EPYC).", "rev-vdW-DF2 relaxation of a slab in our DFT code (96 atoms): 55 s on 16 vCPUs (AMD EPYC).", "rev-vdW-DF2 single point on a slab in our DFT code, with a search for lower electronic states, 3 runs (96 to 100 atoms): 24 to 241 s each on 16 vCPUs (AMD EPYC).", "r²SCAN+rVV10 single point on a slab in our DFT code, with a search for lower electronic states, 2 runs (96 to 100 atoms): 126 to 279 s each on 16 vCPUs (AMD EPYC, Intel Xeon).", "optB88-vdW single point on a slab in our DFT code, with a search for lower electronic states, 2 runs (96 to 100 atoms): 24 to 36 s each on 16 vCPUs (AMD EPYC).", "RPBE single point on a slab in our DFT code, with a search for lower electronic states, 2 runs (96 to 100 atoms): 22 to 27 s each on 16 vCPUs (AMD EPYC).", "searches for saddles and their ends with a learned potential, and not DFT (100 atoms): 19 s on one shared H100.", "rev-vdW-DF2 force constants of an adsorbate by finite differences in our DFT code (100 atoms): 658 s on 16 vCPUs (Intel Xeon)."]}